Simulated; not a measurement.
{"series": "Ions by the loss of S from MS, in the gas", "what_changes": "the central atom, M", "about": "These values are gathered from the members' own records, and the series may have further members that aren't given here. A pair of members is compared in the methods that have both. The methods disagree on it if two put it in opposite orders, each by more than any stated margin, and it's otherwise too close to tell if one is within that margin. Signs are counted likewise. A percentage is null where the mean size is within the margin. Agreement between methods doesn't show that they're right.", "quantities": [{"quantity": "the threshold at 0 K of dissociative attachment, with the electron on what is lost, in eV", "methods_and_checks": ["A threshold is the least energy that an electron has to bring for the parts at rest, with no barrier or resonance calculated, and a negative one means that the step gives out energy. Single points in PySCF, in a triple-zeta basis with diffuse functions (quadruple zeta for CCSD(T)), on ωB97X-D3(BJ) structures, with a shared spin–orbit shift and, unless the value is vertical, zero-point energy. A member may never have been made. Each ion has the lowest form that any start reached. Other isomers weren't searched for, and may lie lower. Thresholds of attachment aren't checked against measurements."], "members": [{"member": "e⁻ + BeS → Be + S⁻", "ωB97M-V": 1.18, "PBE0-D3(BJ)": 1.32, "r²SCAN-D4": 1.46, "B2GP-PLYP-D3(BJ)": 1.26, "CCSD(T)": 1.14}, {"member": "e⁻ + MgS → Mg + S⁻", "ωB97M-V": -0.16, "PBE0-D3(BJ)": 0.02, "r²SCAN-D4": 0.2, "B2GP-PLYP-D3(BJ)": 0.08, "CCSD(T)": 0.07}, {"member": "e⁻ + CaS → Ca + S⁻", "ωB97M-V": 1.15, "PBE0-D3(BJ)": 1.47, "r²SCAN-D4": 1.82, "B2GP-PLYP-D3(BJ)": 1.19, "CCSD(T)": 1.15}, {"member": "e⁻ + SrS → Sr + S⁻", "ωB97M-V": 1.24, "PBE0-D3(BJ)": 1.59, "r²SCAN-D4": 1.88, "B2GP-PLYP-D3(BJ)": 1.5, "CCSD(T)": 1.29}, {"member": "e⁻ + BaS → Ba + S⁻", "ωB97M-V": 2.17, "PBE0-D3(BJ)": 2.55, "r²SCAN-D4": 2.86, "B2GP-PLYP-D3(BJ)": 2.41, "CCSD(T)": 2.2}, {"member": "e⁻ + ScS → Sc + S⁻", "ωB97M-V": 2.44, "PBE0-D3(BJ)": 2.92, "r²SCAN-D4": 3.21, "B2GP-PLYP-D3(BJ)": 2.84, "CCSD(T)": 2.77}, {"member": "e⁻ + YS → Y + S⁻", "note": "One determinant may give only part of the spin–orbit lowering of the free Y, so thresholds that produce it may be too high.", "ωB97M-V": 3.0, "PBE0-D3(BJ)": 3.41, "r²SCAN-D4": 3.44, "B2GP-PLYP-D3(BJ)": 3.42, "CCSD(T)": 3.23}, {"member": "e⁻ + LaS → La + S⁻", "note": "The spin–orbit shift, which is only rough for a transition metal's ions, is 0.17 eV for this value. In the reference determinant of CCSD(T), La is a mixture of spins (⟨S²⟩ is 1.19, against 0.75 for a pure doublet), which makes CCSD(T) and B2GP-PLYP-D3(BJ) less sure. Its own record has more doubts.", "ωB97M-V": 3.48, "PBE0-D3(BJ)": 3.7, "r²SCAN-D4": 3.58, "B2GP-PLYP-D3(BJ)": 3.89, "CCSD(T)": 3.68}, {"member": "e⁻ + LuS → Lu + S⁻", "note": "The spin–orbit shift, which is only rough for a transition metal's ions, is 0.13 eV for this value. One determinant may give only part of the spin–orbit lowering of the free Lu, so thresholds that produce it may be too high.", "ωB97M-V": 2.86, "PBE0-D3(BJ)": 3.19, "r²SCAN-D4": 3.32, "B2GP-PLYP-D3(BJ)": 3.24, "CCSD(T)": 3.02}, {"member": "e⁻ + TiS → Ti + S⁻", "note": "The methods disagree on the spin of Ti: the quintet is lower in r²SCAN-D4, by up to 0.37 eV. The relaxed Ti is taken as the triplet in every method.", "ωB97M-V": 2.25, "PBE0-D3(BJ)": 2.84, "r²SCAN-D4": 3.41, "B2GP-PLYP-D3(BJ)": 2.51, "CCSD(T)": 2.54}, {"member": "e⁻ + ZrS → Zr + S⁻", "note": "The methods disagree on the spin of ZrS: the triplet is lower in PBE0-D3(BJ) and r²SCAN-D4, by up to 0.12 eV. The relaxed ZrS is taken as the singlet in every method. In ωB97M-V, ZrS is a mixture of spins (⟨S²⟩ is 0.57, against 0.00 for a pure singlet), and no energy is corrected for that. Its own record has more doubts.", "ωB97M-V": 3.33, "PBE0-D3(BJ)": 3.7, "r²SCAN-D4": 3.73, "B2GP-PLYP-D3(BJ)": 3.65, "CCSD(T)": 3.53}, {"member": "e⁻ + HfS → Hf + S⁻", "note": "The spin–orbit shift, which is only rough for a transition metal's ions, is 0.21 eV for this value. One determinant may give only part of the spin–orbit lowering of the free Hf, so thresholds that produce it may be too high.", "ωB97M-V": 3.75, "PBE0-D3(BJ)": 3.87, "r²SCAN-D4": 3.72, "B2GP-PLYP-D3(BJ)": 4.1, "CCSD(T)": 4.01}, {"member": "e⁻ + VS → V + S⁻", "note": "The methods disagree on the spin of V: the sextet is lower in PBE0-D3(BJ) and r²SCAN-D4, by up to 0.53 eV. The relaxed V is taken as the quartet in every method.", "ωB97M-V": 1.98, "PBE0-D3(BJ)": 2.64, "r²SCAN-D4": 3.02, "B2GP-PLYP-D3(BJ)": 2.12, "CCSD(T)": 2.32}, {"member": "e⁻ + NbS → Nb + S⁻", "note": "ωB97M-V is 0.41 eV from CCSD(T) for this value, so the main value is unsure.", "ωB97M-V": 3.05, "PBE0-D3(BJ)": 3.2, "r²SCAN-D4": 3.26, "B2GP-PLYP-D3(BJ)": 3.57, "CCSD(T)": 3.46}, {"member": "e⁻ + TaS → Ta + S⁻", "note": "The methods disagree on the spin of TaS: the quartet is lower in PBE0-D3(BJ) and r²SCAN-D4, by up to 0.15 eV. The relaxed TaS is taken as the doublet in every method. ωB97M-V is 0.35 eV from CCSD(T) for this value, so the main value is unsure. Its own record has more doubts.", "ωB97M-V": 3.1, "PBE0-D3(BJ)": 3.37, "r²SCAN-D4": 3.43, "B2GP-PLYP-D3(BJ)": 3.56, "CCSD(T)": 3.45}, {"member": "e⁻ + CrS → Cr + S⁻", "note": "In ωB97M-V, CrS is a mixture of spins (⟨S²⟩ is 6.56, against 6.00 for a pure quintet), and no energy is corrected for that.", "ωB97M-V": 0.98, "PBE0-D3(BJ)": 1.01, "r²SCAN-D4": 1.21, "B2GP-PLYP-D3(BJ)": 0.96, "CCSD(T)": 1.14}, {"member": "e⁻ + MoS → Mo + S⁻", "ωB97M-V": 1.52, "PBE0-D3(BJ)": 1.61, "r²SCAN-D4": 1.7, "B2GP-PLYP-D3(BJ)": 1.76, "CCSD(T)": 1.7}, {"member": "e⁻ + WS → W + S⁻", "note": "The methods disagree on the spin of WS: the quintet is lower in PBE0-D3(BJ) and r²SCAN-D4, by up to 0.31 eV. The relaxed WS is taken as the triplet in every method. The methods disagree on the spin of WS: the singlet is lower in r²SCAN-D4, by up to 0.03 eV. The relaxed WS is taken as the triplet in every method. Its own record has more doubts.", "ωB97M-V": 2.97, "PBE0-D3(BJ)": 2.66, "r²SCAN-D4": 2.6, "B2GP-PLYP-D3(BJ)": 3.35, "CCSD(T)": 3.12}, {"member": "e⁻ + MnS → Mn + S⁻", "ωB97M-V": 0.59, "PBE0-D3(BJ)": 1.16, "r²SCAN-D4": 1.64, "B2GP-PLYP-D3(BJ)": 0.66, "CCSD(T)": 0.77}, {"member": "e⁻ + ReS → Re + S⁻", "note": "The quartet of ReS lies too close to its sextet to be sure of its spin.", "ωB97M-V": 1.34, "PBE0-D3(BJ)": 2.04, "r²SCAN-D4": 2.4, "B2GP-PLYP-D3(BJ)": 1.77, "CCSD(T)": 1.56}, {"member": "e⁻ + FeS → Fe + S⁻", "ωB97M-V": 0.89, "PBE0-D3(BJ)": 1.31, "r²SCAN-D4": 1.78, "B2GP-PLYP-D3(BJ)": 0.84, "CCSD(T)": 1.03}, {"member": "e⁻ + RuS → Ru + S⁻", "note": "One determinant may give only part of the spin–orbit lowering of the free Ru, so thresholds that produce it may be too high.", "ωB97M-V": 1.8, "PBE0-D3(BJ)": 1.94, "r²SCAN-D4": 2.24, "B2GP-PLYP-D3(BJ)": 2.08, "CCSD(T)": 1.96}, {"member": "e⁻ + OsS → Os + S⁻", "note": "The spin–orbit shift, which is only rough for a transition metal's ions, is 0.23 eV for this value.", "ωB97M-V": 1.74, "PBE0-D3(BJ)": 2.11, "r²SCAN-D4": 2.17, "B2GP-PLYP-D3(BJ)": 2.11, "CCSD(T)": 1.87}, {"member": "e⁻ + CoS → Co + S⁻", "ωB97M-V": 1.51, "PBE0-D3(BJ)": 1.52, "r²SCAN-D4": 1.82, "B2GP-PLYP-D3(BJ)": 1.08, "CCSD(T)": 1.79}, {"member": "e⁻ + RhS → Rh + S⁻", "note": "The doublet of Rh lies too close to its quartet to be sure of its spin. One determinant may give only part of the spin–orbit lowering of the free Rh, so thresholds that produce it may be too high.", "ωB97M-V": 1.44, "PBE0-D3(BJ)": 1.48, "r²SCAN-D4": 1.68, "B2GP-PLYP-D3(BJ)": 1.72, "CCSD(T)": 1.53}, {"member": "e⁻ + IrS → Ir + S⁻", "note": "The spin–orbit shift, which is only rough for a transition metal's ions, is 0.27 eV for this value.", "ωB97M-V": 1.93, "PBE0-D3(BJ)": 2.14, "r²SCAN-D4": 2.49, "B2GP-PLYP-D3(BJ)": 2.33, "CCSD(T)": 2.19}, {"member": "e⁻ + NiS → Ni + S⁻", "note": "In r²SCAN-D4, Ni slid away from the electronic state that it started in.", "ωB97M-V": 1.2, "PBE0-D3(BJ)": 1.28, "r²SCAN-D4": 1.77, "B2GP-PLYP-D3(BJ)": 1.12, "CCSD(T)": 1.45}, {"member": "e⁻ + PdS → Pd + S⁻", "note": "ωB97M-V is 0.46 eV from CCSD(T) for this value, so the main value is unsure.", "ωB97M-V": 0.19, "PBE0-D3(BJ)": 0.68, "r²SCAN-D4": 1.2, "B2GP-PLYP-D3(BJ)": 0.72, "CCSD(T)": 0.65}, {"member": "e⁻ + PtS → Pt + S⁻", "note": "ωB97M-V is 0.40 eV from CCSD(T) for this value, so the main value is unsure. The spin–orbit shift, which is only rough for a transition metal's ions, is 0.23 eV for this value. Its own record has more doubts.", "ωB97M-V": 1.57, "PBE0-D3(BJ)": 1.95, "r²SCAN-D4": 2.37, "B2GP-PLYP-D3(BJ)": 2.12, "CCSD(T)": 1.97}, {"member": "e⁻ + CuS → Cu + S⁻", "ωB97M-V": 0.83, "PBE0-D3(BJ)": 0.81, "r²SCAN-D4": 1.05, "B2GP-PLYP-D3(BJ)": 0.81, "CCSD(T)": 0.85}, {"member": "e⁻ + AgS → Ag + S⁻", "ωB97M-V": 0.28, "PBE0-D3(BJ)": 0.23, "r²SCAN-D4": 0.31, "B2GP-PLYP-D3(BJ)": 0.21, "CCSD(T)": 0.2}, {"member": "e⁻ + AuS → Au + S⁻", "note": "The spin–orbit shift, which is only rough for a transition metal's ions, is 0.12 eV for this value.", "ωB97M-V": 0.53, "PBE0-D3(BJ)": 0.68, "r²SCAN-D4": 0.91, "B2GP-PLYP-D3(BJ)": 0.65, "CCSD(T)": 0.63}, {"member": "e⁻ + ZnS → Zn + S⁻", "ωB97M-V": -0.8, "PBE0-D3(BJ)": -0.66, "r²SCAN-D4": -0.59, "B2GP-PLYP-D3(BJ)": -0.65, "CCSD(T)": -0.61}, {"member": "e⁻ + CdS → Cd + S⁻", "ωB97M-V": -1.08, "PBE0-D3(BJ)": -1.0, "r²SCAN-D4": -0.96, "B2GP-PLYP-D3(BJ)": -1.01, "CCSD(T)": -1.04}, {"member": "e⁻ + BS → B + S⁻", "ωB97M-V": 3.61, "PBE0-D3(BJ)": 3.84, "r²SCAN-D4": 3.98, "B2GP-PLYP-D3(BJ)": 3.73, "CCSD(T)": 3.61}, {"member": "e⁻ + AlS → Al + S⁻", "ωB97M-V": 2.03, "PBE0-D3(BJ)": 2.12, "r²SCAN-D4": 2.27, "B2GP-PLYP-D3(BJ)": 2.14, "CCSD(T)": 2.08}, {"member": "e⁻ + GaS → Ga + S⁻", "ωB97M-V": 1.38, "PBE0-D3(BJ)": 1.54, "r²SCAN-D4": 1.64, "B2GP-PLYP-D3(BJ)": 1.56, "CCSD(T)": 1.49}, {"member": "e⁻ + InS → In + S⁻", "ωB97M-V": 0.88, "PBE0-D3(BJ)": 1.02, "r²SCAN-D4": 1.09, "B2GP-PLYP-D3(BJ)": 1.03, "CCSD(T)": 0.96}, {"member": "e⁻ + CS → C + S⁻", "ωB97M-V": 5.22, "PBE0-D3(BJ)": 5.14, "r²SCAN-D4": 5.09, "B2GP-PLYP-D3(BJ)": 5.16, "CCSD(T)": 5.22}, {"member": "e⁻ + SiS → Si + S⁻", "ωB97M-V": 4.26, "PBE0-D3(BJ)": 4.09, "r²SCAN-D4": 4.11, "B2GP-PLYP-D3(BJ)": 4.18, "CCSD(T)": 4.18}, {"member": "e⁻ + GeS → Ge + S⁻", "note": "One determinant may give only part of the spin–orbit lowering of the free Ge, so thresholds that produce it may be too high.", "ωB97M-V": 3.44, "PBE0-D3(BJ)": 3.49, "r²SCAN-D4": 3.57, "B2GP-PLYP-D3(BJ)": 3.6, "CCSD(T)": 3.56}, {"member": "e⁻ + SnS → Sn + S⁻", "note": "One determinant may give only part of the spin–orbit lowering of the free Sn, so thresholds that produce it may be too high.", "ωB97M-V": 2.65, "PBE0-D3(BJ)": 2.74, "r²SCAN-D4": 2.79, "B2GP-PLYP-D3(BJ)": 2.87, "CCSD(T)": 2.79}, {"member": "e⁻ + PbS → Pb + S⁻", "note": "One determinant may give only part of the spin–orbit lowering of the free Pb, so thresholds that produce it may be too high.", "ωB97M-V": 1.6, "PBE0-D3(BJ)": 1.73, "r²SCAN-D4": 1.74, "B2GP-PLYP-D3(BJ)": 1.88, "CCSD(T)": 1.79}, {"member": "e⁻ + NS → N + S⁻", "ωB97M-V": 2.76, "PBE0-D3(BJ)": 2.74, "r²SCAN-D4": 2.69, "B2GP-PLYP-D3(BJ)": 2.65, "CCSD(T)": 2.68}, {"member": "e⁻ + PS → P + S⁻", "ωB97M-V": 2.48, "PBE0-D3(BJ)": 2.42, "r²SCAN-D4": 2.42, "B2GP-PLYP-D3(BJ)": 2.38, "CCSD(T)": 2.31}, {"member": "e⁻ + AsS → As + S⁻", "ωB97M-V": 1.85, "PBE0-D3(BJ)": 1.93, "r²SCAN-D4": 1.98, "B2GP-PLYP-D3(BJ)": 1.92, "CCSD(T)": 1.8}, {"member": "e⁻ + SbS → Sb + S⁻", "ωB97M-V": 1.48, "PBE0-D3(BJ)": 1.58, "r²SCAN-D4": 1.59, "B2GP-PLYP-D3(BJ)": 1.58, "CCSD(T)": 1.44}, {"member": "e⁻ + BiS → Bi + S⁻", "ωB97M-V": 1.17, "PBE0-D3(BJ)": 1.3, "r²SCAN-D4": 1.25, "B2GP-PLYP-D3(BJ)": 1.26, "CCSD(T)": 1.13}, {"member": "e⁻ + SeS → Se + S⁻", "ωB97M-V": 1.63, "PBE0-D3(BJ)": 1.91, "r²SCAN-D4": 2.01, "B2GP-PLYP-D3(BJ)": 1.77, "CCSD(T)": 1.65}, {"member": "e⁻ + TeS → Te + S⁻", "ωB97M-V": 1.04, "PBE0-D3(BJ)": 1.34, "r²SCAN-D4": 1.39, "B2GP-PLYP-D3(BJ)": 1.22, "CCSD(T)": 1.1}], "agreement": {"margin": 0.05, "all methods": {"on_each_member's_sign": {"agree": 49, "disagree": 1}, "on_each_pair's_order": {"agree": 1060, "disagree": 107, "too_close_to_tell": 58}}, "PBE0-D3(BJ) against ωB97M-V": {"on_each_member's_sign": {"agree": 49, "disagree": 0, "too_close_to_tell": 1}, "on_each_pair's_order": {"agree": 1136, "disagree": 34, "too_close_to_tell": 55}, "mean_difference": 0.199, "mean_absolute_difference_as_percent_of_the_mean_size": 11.9, "mean_absolute_difference_in_changes_between_members_as_percent_of_their_mean_size": 16.8}, "r²SCAN-D4 against ωB97M-V": {"on_each_member's_sign": {"agree": 49, "disagree": 1}, "on_each_pair's_order": {"agree": 1093, "disagree": 80, "too_close_to_tell": 52}, "mean_difference": 0.36, "mean_absolute_difference_as_percent_of_the_mean_size": 20.5, "mean_absolute_difference_in_changes_between_members_as_percent_of_their_mean_size": 27.5}, "B2GP-PLYP-D3(BJ) against ωB97M-V": {"on_each_member's_sign": {"agree": 49, "disagree": 1}, "on_each_pair's_order": {"agree": 1149, "disagree": 22, "too_close_to_tell": 54}, "mean_difference": 0.183, "mean_absolute_difference_as_percent_of_the_mean_size": 11.7, "mean_absolute_difference_in_changes_between_members_as_percent_of_their_mean_size": 16.2}, "CCSD(T) against ωB97M-V": {"on_each_member's_sign": {"agree": 49, "disagree": 1}, "on_each_pair's_order": {"agree": 1164, "disagree": 13, "too_close_to_tell": 48}, "mean_difference": 0.134, "mean_absolute_difference_as_percent_of_the_mean_size": 8.2, "mean_absolute_difference_in_changes_between_members_as_percent_of_their_mean_size": 11.7}}}, {"quantity": "the threshold at 0 K of dissociative ionisation, in eV", "methods_and_checks": ["A threshold is the least energy that an electron has to bring for the parts at rest, with no barrier or resonance calculated, and a negative one means that the step gives out energy. Single points in PySCF, in a triple-zeta basis with diffuse functions (quadruple zeta for CCSD(T)), on ωB97X-D3(BJ) structures, with a shared spin–orbit shift and, unless the value is vertical, zero-point energy. A member may never have been made. Each ion has the lowest form that any start reached. Other isomers weren't searched for, and may lie lower. The check that follows covers only the members that are marked as within it. On 16 measured thresholds of dissociative ionisation (of halomethanes, three hydrides and three carbonyls), ωB97M-V is off by a mean of 0.25 eV (2.1%), which passes the limit of 3% that was set beforehand, as do its trends."], "members": [{"member": "e⁻ + BeS → Be⁺ + S + 2 e⁻", "ωB97M-V": 12.34, "PBE0-D3(BJ)": 12.36, "r²SCAN-D4": 12.38, "B2GP-PLYP-D3(BJ)": 12.23, "CCSD(T)": 12.47}, {"member": "e⁻ + MgS → Mg⁺ + S + 2 e⁻", "ωB97M-V": 9.66, "PBE0-D3(BJ)": 9.66, "r²SCAN-D4": 9.7, "B2GP-PLYP-D3(BJ)": 9.62, "CCSD(T)": 9.72}, {"member": "e⁻ + CaS → Ca⁺ + S + 2 e⁻", "ωB97M-V": 9.42, "PBE0-D3(BJ)": 9.56, "r²SCAN-D4": 9.77, "B2GP-PLYP-D3(BJ)": 9.21, "CCSD(T)": 9.29}, {"member": "e⁻ + SrS → Sr⁺ + S + 2 e⁻", "ωB97M-V": 9.13, "PBE0-D3(BJ)": 9.28, "r²SCAN-D4": 9.44, "B2GP-PLYP-D3(BJ)": 9.15, "CCSD(T)": 9.0}, {"member": "e⁻ + BaS → Ba⁺ + S + 2 e⁻", "ωB97M-V": 9.55, "PBE0-D3(BJ)": 9.74, "r²SCAN-D4": 9.91, "B2GP-PLYP-D3(BJ)": 9.55, "CCSD(T)": 9.42}, {"member": "e⁻ + ScS → Sc⁺ + S + 2 e⁻", "note": "CCSD(T) is unsure, since its triples move it by 0.65 eV for this value. In r²SCAN-D4, Sc⁺ slid away from the electronic state that it started in.", "ωB97M-V": 11.04, "PBE0-D3(BJ)": 11.33, "r²SCAN-D4": 11.46, "B2GP-PLYP-D3(BJ)": 11.31, "CCSD(T)": 11.35}, {"member": "e⁻ + YS → Y⁺ + S + 2 e⁻", "note": "The methods disagree on the spin of Y⁺: the triplet is lower in PBE0-D3(BJ) and r²SCAN-D4, by up to 0.10 eV. The relaxed Y⁺ is taken as the singlet in every method. In ωB97M-V, Y⁺ is a mixture of spins (⟨S²⟩ is 0.51, against 0.00 for a pure singlet), and no energy is corrected for that.", "ωB97M-V": 11.3, "PBE0-D3(BJ)": 11.72, "r²SCAN-D4": 11.73, "B2GP-PLYP-D3(BJ)": 11.55, "CCSD(T)": 11.37}, {"member": "e⁻ + LaS → La⁺ + S + 2 e⁻", "note": "One determinant may give only part of the spin–orbit lowering of the free La⁺, so thresholds that produce it may be too high.", "ωB97M-V": 11.11, "PBE0-D3(BJ)": 11.27, "r²SCAN-D4": 11.24, "B2GP-PLYP-D3(BJ)": 11.48, "CCSD(T)": 11.37}, {"member": "e⁻ + LuS → Lu⁺ + S + 2 e⁻", "ωB97M-V": 10.26, "PBE0-D3(BJ)": 10.81, "r²SCAN-D4": 11.33, "B2GP-PLYP-D3(BJ)": 10.4, "CCSD(T)": 10.25}, {"member": "e⁻ + TiS → Ti⁺ + S + 2 e⁻", "note": "ωB97M-V is 0.67 eV from CCSD(T) for this value, so the main value is unsure. CCSD(T) is unsure, since its triples move it by 0.74 eV for this value.", "ωB97M-V": 10.97, "PBE0-D3(BJ)": 11.32, "r²SCAN-D4": 11.65, "B2GP-PLYP-D3(BJ)": 11.33, "CCSD(T)": 11.64}, {"member": "e⁻ + ZrS → Zr⁺ + S + 2 e⁻", "note": "The methods disagree on the spin of ZrS: the triplet is lower in PBE0-D3(BJ) and r²SCAN-D4, by up to 0.12 eV. The relaxed ZrS is taken as the singlet in every method. CCSD(T) is unsure, since its triples move it by 0.69 eV for this value. Its own record has more doubts.", "ωB97M-V": 12.01, "PBE0-D3(BJ)": 12.1, "r²SCAN-D4": 12.21, "B2GP-PLYP-D3(BJ)": 12.17, "CCSD(T)": 12.18}, {"member": "e⁻ + HfS → Hf⁺ + S + 2 e⁻", "note": "The spin–orbit shift, which is only rough for a transition metal's ions, is 0.38 eV for this value. In ωB97M-V, Hf⁺ is a mixture of spins (⟨S²⟩ is 0.91, against 0.75 for a pure doublet), and no energy is corrected for that. Its own record has more doubts.", "ωB97M-V": 12.33, "PBE0-D3(BJ)": 12.51, "r²SCAN-D4": 12.4, "B2GP-PLYP-D3(BJ)": 12.59, "CCSD(T)": 12.47}, {"member": "e⁻ + VS → V⁺ + S + 2 e⁻", "note": "ωB97M-V is 0.48 eV from CCSD(T) for this value, so the main value is unsure. CCSD(T) is unsure, since its triples move it by 0.79 eV for this value.", "ωB97M-V": 10.73, "PBE0-D3(BJ)": 11.07, "r²SCAN-D4": 11.53, "B2GP-PLYP-D3(BJ)": 10.8, "CCSD(T)": 11.2}, {"member": "e⁻ + NbS → Nb⁺ + S + 2 e⁻", "note": "ωB97M-V is 0.48 eV from CCSD(T) for this value, so the main value is unsure. CCSD(T) is unsure, since its triples move it by 0.70 eV for this value. Its own record has more doubts.", "ωB97M-V": 11.76, "PBE0-D3(BJ)": 12.15, "r²SCAN-D4": 12.46, "B2GP-PLYP-D3(BJ)": 12.23, "CCSD(T)": 12.24}, {"member": "e⁻ + TaS → Ta⁺ + S + 2 e⁻", "note": "The methods disagree on the spin of TaS: the quartet is lower in PBE0-D3(BJ) and r²SCAN-D4, by up to 0.15 eV. The relaxed TaS is taken as the doublet in every method. CCSD(T) is unsure, since its triples move it by 0.76 eV for this value. Its own record has more doubts.", "ωB97M-V": 12.94, "PBE0-D3(BJ)": 12.83, "r²SCAN-D4": 12.81, "B2GP-PLYP-D3(BJ)": 13.18, "CCSD(T)": 13.11}, {"member": "e⁻ + CrS → Cr⁺ + S + 2 e⁻", "note": "In ωB97M-V, CrS is a mixture of spins (⟨S²⟩ is 6.56, against 6.00 for a pure quintet), and no energy is corrected for that.", "ωB97M-V": 9.87, "PBE0-D3(BJ)": 10.15, "r²SCAN-D4": 10.71, "B2GP-PLYP-D3(BJ)": 9.72, "CCSD(T)": 9.94}, {"member": "e⁻ + MoS → Mo⁺ + S + 2 e⁻", "note": "CCSD(T) is unsure, since its triples move it by 0.64 eV for this value.", "ωB97M-V": 10.56, "PBE0-D3(BJ)": 10.87, "r²SCAN-D4": 11.3, "B2GP-PLYP-D3(BJ)": 10.74, "CCSD(T)": 10.81}, {"member": "e⁻ + WS → W⁺ + S + 2 e⁻", "note": "The methods disagree on the spin of WS: the quintet is lower in PBE0-D3(BJ) and r²SCAN-D4, by up to 0.31 eV. The relaxed WS is taken as the triplet in every method. The methods disagree on the spin of WS: the singlet is lower in r²SCAN-D4, by up to 0.03 eV. The relaxed WS is taken as the triplet in every method. Its own record has more doubts.", "ωB97M-V": 12.67, "PBE0-D3(BJ)": 12.54, "r²SCAN-D4": 12.65, "B2GP-PLYP-D3(BJ)": 12.88, "CCSD(T)": 12.78}, {"member": "e⁻ + MnS → Mn⁺ + S + 2 e⁻", "ωB97M-V": 10.28, "PBE0-D3(BJ)": 10.35, "r²SCAN-D4": 10.73, "B2GP-PLYP-D3(BJ)": 10.02, "CCSD(T)": 10.19}, {"member": "e⁻ + ReS → Re⁺ + S + 2 e⁻", "note": "The quartet of ReS lies too close to its sextet to be sure of its spin.", "ωB97M-V": 11.43, "PBE0-D3(BJ)": 11.62, "r²SCAN-D4": 11.88, "B2GP-PLYP-D3(BJ)": 11.61, "CCSD(T)": 11.29}, {"member": "e⁻ + FeS → Fe⁺ + S + 2 e⁻", "note": "The methods disagree on the spin of Fe⁺: the quartet is lower in ωB97M-V, by up to 0.13 eV. The relaxed Fe⁺ is taken as the sextet in every method. CCSD(T) is unsure, since its triples move it by 0.67 eV for this value.", "ωB97M-V": 11.09, "PBE0-D3(BJ)": 11.04, "r²SCAN-D4": 11.65, "B2GP-PLYP-D3(BJ)": 10.64, "CCSD(T)": 10.93}, {"member": "e⁻ + RuS → Ru⁺ + S + 2 e⁻", "note": "ωB97M-V is 0.40 eV from CCSD(T) for this value, so the main value is unsure. CCSD(T) is unsure, since its triples move it by 0.67 eV for this value. Its own record has more doubts.", "ωB97M-V": 10.81, "PBE0-D3(BJ)": 11.32, "r²SCAN-D4": 11.88, "B2GP-PLYP-D3(BJ)": 11.23, "CCSD(T)": 11.2}, {"member": "e⁻ + OsS → Os⁺ + S + 2 e⁻", "note": "CCSD(T) is unsure, since its triples move it by 0.68 eV for this value. The spin–orbit shift, which is only rough for a transition metal's ions, is 0.19 eV for this value.", "ωB97M-V": 12.4, "PBE0-D3(BJ)": 12.36, "r²SCAN-D4": 12.53, "B2GP-PLYP-D3(BJ)": 12.51, "CCSD(T)": 12.23}, {"member": "e⁻ + CoS → Co⁺ + S + 2 e⁻", "note": "CCSD(T) is unsure, since its triples move it by 0.68 eV for this value.", "ωB97M-V": 10.89, "PBE0-D3(BJ)": 11.21, "r²SCAN-D4": 11.93, "B2GP-PLYP-D3(BJ)": 10.5, "CCSD(T)": 11.22}, {"member": "e⁻ + RhS → Rh⁺ + S + 2 e⁻", "note": "CCSD(T) is unsure, since its triples move it by 0.76 eV for this value. One determinant may give only part of the spin–orbit lowering of the free Rh⁺, so thresholds that produce it may be too high.", "ωB97M-V": 10.67, "PBE0-D3(BJ)": 11.08, "r²SCAN-D4": 11.51, "B2GP-PLYP-D3(BJ)": 11.12, "CCSD(T)": 10.99}, {"member": "e⁻ + IrS → Ir⁺ + S + 2 e⁻", "note": "The methods disagree on the spin of Ir⁺: the triplet is lower in ωB97M-V, by up to 0.13 eV. The relaxed Ir⁺ is taken as the quintet in every method. CCSD(T) is unsure, since its triples move it by 0.70 eV for this value. Its own record has more doubts.", "ωB97M-V": 12.92, "PBE0-D3(BJ)": 13.07, "r²SCAN-D4": 13.46, "B2GP-PLYP-D3(BJ)": 13.15, "CCSD(T)": 12.89}, {"member": "e⁻ + NiS → Ni⁺ + S + 2 e⁻", "note": "CCSD(T) is unsure, since its triples move it by 0.70 eV for this value.", "ωB97M-V": 10.83, "PBE0-D3(BJ)": 11.18, "r²SCAN-D4": 12.18, "B2GP-PLYP-D3(BJ)": 10.77, "CCSD(T)": 11.06}, {"member": "e⁻ + PdS → Pd⁺ + S + 2 e⁻", "note": "CCSD(T) is unsure, since its triples move it by 0.67 eV for this value. The spin–orbit shift, which is only rough for a transition metal's ions, is 0.13 eV for this value.", "ωB97M-V": 10.6, "PBE0-D3(BJ)": 11.04, "r²SCAN-D4": 11.65, "B2GP-PLYP-D3(BJ)": 11.04, "CCSD(T)": 10.9}, {"member": "e⁻ + PtS → Pt⁺ + S + 2 e⁻", "note": "ωB97M-V is 0.49 eV from CCSD(T) for this value, so the main value is unsure. CCSD(T) is unsure, since its triples move it by 0.66 eV for this value. Its own record has more doubts.", "ωB97M-V": 12.37, "PBE0-D3(BJ)": 13.01, "r²SCAN-D4": 13.69, "B2GP-PLYP-D3(BJ)": 13.04, "CCSD(T)": 12.86}, {"member": "e⁻ + CuS → Cu⁺ + S + 2 e⁻", "ωB97M-V": 10.66, "PBE0-D3(BJ)": 10.87, "r²SCAN-D4": 11.45, "B2GP-PLYP-D3(BJ)": 10.64, "CCSD(T)": 10.62}, {"member": "e⁻ + AgS → Ag⁺ + S + 2 e⁻", "ωB97M-V": 9.68, "PBE0-D3(BJ)": 9.93, "r²SCAN-D4": 10.23, "B2GP-PLYP-D3(BJ)": 9.77, "CCSD(T)": 9.78}, {"member": "e⁻ + AuS → Au⁺ + S + 2 e⁻", "note": "The spin–orbit shift, which is only rough for a transition metal's ions, is 0.16 eV for this value.", "ωB97M-V": 11.56, "PBE0-D3(BJ)": 12.03, "r²SCAN-D4": 12.63, "B2GP-PLYP-D3(BJ)": 11.89, "CCSD(T)": 11.82}, {"member": "e⁻ + ZnS → Zn⁺ + S + 2 e⁻", "ωB97M-V": 10.76, "PBE0-D3(BJ)": 10.7, "r²SCAN-D4": 10.96, "B2GP-PLYP-D3(BJ)": 10.64, "CCSD(T)": 10.79}, {"member": "e⁻ + CdS → Cd⁺ + S + 2 e⁻", "ωB97M-V": 9.85, "PBE0-D3(BJ)": 9.84, "r²SCAN-D4": 10.03, "B2GP-PLYP-D3(BJ)": 9.84, "CCSD(T)": 9.95}, {"member": "e⁻ + BS → B⁺ + S + 2 e⁻", "ωB97M-V": 13.98, "PBE0-D3(BJ)": 14.56, "r²SCAN-D4": 14.87, "B2GP-PLYP-D3(BJ)": 14.19, "CCSD(T)": 13.87}, {"member": "e⁻ + AlS → Al⁺ + S + 2 e⁻", "ωB97M-V": 9.82, "PBE0-D3(BJ)": 10.28, "r²SCAN-D4": 10.56, "B2GP-PLYP-D3(BJ)": 10.02, "CCSD(T)": 10.07}, {"member": "e⁻ + GaS → Ga⁺ + S + 2 e⁻", "ωB97M-V": 9.42, "PBE0-D3(BJ)": 9.65, "r²SCAN-D4": 9.94, "B2GP-PLYP-D3(BJ)": 9.51, "CCSD(T)": 9.49}, {"member": "e⁻ + InS → In⁺ + S + 2 e⁻", "ωB97M-V": 8.77, "PBE0-D3(BJ)": 8.91, "r²SCAN-D4": 9.13, "B2GP-PLYP-D3(BJ)": 8.77, "CCSD(T)": 8.74}, {"member": "e⁻ + CS → C⁺ + S + 2 e⁻", "ωB97M-V": 18.65, "PBE0-D3(BJ)": 18.72, "r²SCAN-D4": 18.89, "B2GP-PLYP-D3(BJ)": 18.49, "CCSD(T)": 18.45}, {"member": "e⁻ + SiS → Si⁺ + S + 2 e⁻", "ωB97M-V": 14.28, "PBE0-D3(BJ)": 14.35, "r²SCAN-D4": 14.54, "B2GP-PLYP-D3(BJ)": 14.18, "CCSD(T)": 14.32}, {"member": "e⁻ + GeS → Ge⁺ + S + 2 e⁻", "ωB97M-V": 13.23, "PBE0-D3(BJ)": 13.38, "r²SCAN-D4": 13.65, "B2GP-PLYP-D3(BJ)": 13.33, "CCSD(T)": 13.38}, {"member": "e⁻ + SnS → Sn⁺ + S + 2 e⁻", "ωB97M-V": 11.82, "PBE0-D3(BJ)": 11.96, "r²SCAN-D4": 12.17, "B2GP-PLYP-D3(BJ)": 11.93, "CCSD(T)": 11.95}, {"member": "e⁻ + PbS → Pb⁺ + S + 2 e⁻", "ωB97M-V": 10.65, "PBE0-D3(BJ)": 10.83, "r²SCAN-D4": 10.98, "B2GP-PLYP-D3(BJ)": 10.82, "CCSD(T)": 10.8}, {"member": "e⁻ + NS → N⁺ + S + 2 e⁻", "ωB97M-V": 19.41, "PBE0-D3(BJ)": 19.5, "r²SCAN-D4": 19.62, "B2GP-PLYP-D3(BJ)": 19.16, "CCSD(T)": 19.21}, {"member": "e⁻ + PS → P⁺ + S + 2 e⁻", "ωB97M-V": 14.86, "PBE0-D3(BJ)": 15.01, "r²SCAN-D4": 15.17, "B2GP-PLYP-D3(BJ)": 14.73, "CCSD(T)": 14.82}, {"member": "e⁻ + AsS → As⁺ + S + 2 e⁻", "note": "One determinant may give only part of the spin–orbit lowering of the free As⁺, so thresholds that produce it may be too high.", "ωB97M-V": 13.59, "PBE0-D3(BJ)": 13.82, "r²SCAN-D4": 14.08, "B2GP-PLYP-D3(BJ)": 13.6, "CCSD(T)": 13.62}, {"member": "e⁻ + SbS → Sb⁺ + S + 2 e⁻", "note": "One determinant may give only part of the spin–orbit lowering of the free Sb⁺, so thresholds that produce it may be too high.", "ωB97M-V": 12.19, "PBE0-D3(BJ)": 12.39, "r²SCAN-D4": 12.59, "B2GP-PLYP-D3(BJ)": 12.19, "CCSD(T)": 12.18}, {"member": "e⁻ + BiS → Bi⁺ + S + 2 e⁻", "note": "One determinant may give only part of the spin–orbit lowering of the free Bi⁺, so thresholds that produce it may be too high.", "ωB97M-V": 10.51, "PBE0-D3(BJ)": 10.72, "r²SCAN-D4": 10.86, "B2GP-PLYP-D3(BJ)": 10.49, "CCSD(T)": 10.47}, {"member": "e⁻ + SeS → Se⁺ + S + 2 e⁻", "ωB97M-V": 13.47, "PBE0-D3(BJ)": 13.71, "r²SCAN-D4": 13.92, "B2GP-PLYP-D3(BJ)": 13.4, "CCSD(T)": 13.27}, {"member": "e⁻ + TeS → Te⁺ + S + 2 e⁻", "ωB97M-V": 12.16, "PBE0-D3(BJ)": 12.4, "r²SCAN-D4": 12.55, "B2GP-PLYP-D3(BJ)": 12.11, "CCSD(T)": 11.99}], "agreement": {"margin": 0.05, "all methods": {"on_each_member's_sign": {"agree": 50, "disagree": 0}, "on_each_pair's_order": {"agree": 1076, "disagree": 102, "too_close_to_tell": 47}}, "PBE0-D3(BJ) against ωB97M-V": {"on_each_member's_sign": {"agree": 50, "disagree": 0}, "on_each_pair's_order": {"agree": 1155, "disagree": 23, "too_close_to_tell": 47}, "mean_difference": 0.217, "mean_absolute_difference_as_percent_of_the_mean_size": 2.0, "mean_absolute_difference_in_changes_between_members_as_percent_of_their_mean_size": 9.8}, "r²SCAN-D4 against ωB97M-V": {"on_each_member's_sign": {"agree": 50, "disagree": 0}, "on_each_pair's_order": {"agree": 1119, "disagree": 63, "too_close_to_tell": 43}, "mean_difference": 0.507, "mean_absolute_difference_as_percent_of_the_mean_size": 4.4, "mean_absolute_difference_in_changes_between_members_as_percent_of_their_mean_size": 18.8}, "B2GP-PLYP-D3(BJ) against ωB97M-V": {"on_each_member's_sign": {"agree": 50, "disagree": 0}, "on_each_pair's_order": {"agree": 1151, "disagree": 33, "too_close_to_tell": 41}, "mean_difference": 0.0842, "mean_absolute_difference_as_percent_of_the_mean_size": 1.6, "mean_absolute_difference_in_changes_between_members_as_percent_of_their_mean_size": 12.3}, "CCSD(T) against ωB97M-V": {"on_each_member's_sign": {"agree": 50, "disagree": 0}, "on_each_pair's_order": {"agree": 1158, "disagree": 28, "too_close_to_tell": 39}, "mean_difference": 0.094, "mean_absolute_difference_as_percent_of_the_mean_size": 1.5, "mean_absolute_difference_in_changes_between_members_as_percent_of_their_mean_size": 11.1}}}, {"quantity": "the threshold at 0 K of dissociative attachment, with the electron on what remains, in eV", "methods_and_checks": ["A threshold is the least energy that an electron has to bring for the parts at rest, with no barrier or resonance calculated, and a negative one means that the step gives out energy. Single points in PySCF, in a triple-zeta basis with diffuse functions (quadruple zeta for CCSD(T)), on ωB97X-D3(BJ) structures, with a shared spin–orbit shift and, unless the value is vertical, zero-point energy. A member may never have been made. Each ion has the lowest form that any start reached. Other isomers weren't searched for, and may lie lower. Thresholds of attachment aren't checked against measurements."], "members": [{"member": "e⁻ + LaS → La⁻ + S", "note": "One determinant may give only part of the spin–orbit lowering of the free La⁻, so thresholds that produce it may be too high.", "ωB97M-V": 5.39, "PBE0-D3(BJ)": 5.36, "r²SCAN-D4": 5.3, "B2GP-PLYP-D3(BJ)": 5.6, "CCSD(T)": 5.3}, {"member": "e⁻ + TiS → Ti⁻ + S", "ωB97M-V": 4.32, "PBE0-D3(BJ)": 4.52, "r²SCAN-D4": 4.7, "B2GP-PLYP-D3(BJ)": 4.63, "CCSD(T)": 4.66}, {"member": "e⁻ + ZrS → Zr⁻ + S", "note": "The methods disagree on the spin of ZrS: the triplet is lower in PBE0-D3(BJ) and r²SCAN-D4, by up to 0.12 eV. The relaxed ZrS is taken as the singlet in every method. In ωB97M-V, ZrS is a mixture of spins (⟨S²⟩ is 0.57, against 0.00 for a pure singlet), and no energy is corrected for that. Its own record has more doubts.", "ωB97M-V": 5.16, "PBE0-D3(BJ)": 5.17, "r²SCAN-D4": 5.19, "B2GP-PLYP-D3(BJ)": 5.46, "CCSD(T)": 5.25}, {"member": "e⁻ + VS → V⁻ + S", "ωB97M-V": 3.65, "PBE0-D3(BJ)": 3.91, "r²SCAN-D4": 4.24, "B2GP-PLYP-D3(BJ)": 3.79, "CCSD(T)": 3.97}, {"member": "e⁻ + NbS → Nb⁻ + S", "note": "One determinant may give only part of the spin–orbit lowering of the free Nb⁻, so thresholds that produce it may be too high.", "ωB97M-V": 4.47, "PBE0-D3(BJ)": 4.78, "r²SCAN-D4": 4.92, "B2GP-PLYP-D3(BJ)": 4.89, "CCSD(T)": 4.63}, {"member": "e⁻ + TaS → Ta⁻ + S", "note": "The methods disagree on the spin of TaS: the quartet is lower in PBE0-D3(BJ) and r²SCAN-D4, by up to 0.15 eV. The relaxed TaS is taken as the doublet in every method. The spin–orbit shift, which is only rough for a transition metal's ions, is 0.12 eV for this value. Its own record has more doubts.", "ωB97M-V": 5.45, "PBE0-D3(BJ)": 5.29, "r²SCAN-D4": 5.34, "B2GP-PLYP-D3(BJ)": 5.77, "CCSD(T)": 5.5}, {"member": "e⁻ + CrS → Cr⁻ + S", "note": "In ωB97M-V, CrS is a mixture of spins (⟨S²⟩ is 6.56, against 6.00 for a pure quintet), and no energy is corrected for that.", "ωB97M-V": 2.54, "PBE0-D3(BJ)": 2.76, "r²SCAN-D4": 3.02, "B2GP-PLYP-D3(BJ)": 2.49, "CCSD(T)": 2.53}, {"member": "e⁻ + MoS → Mo⁻ + S", "ωB97M-V": 3.03, "PBE0-D3(BJ)": 3.33, "r²SCAN-D4": 3.5, "B2GP-PLYP-D3(BJ)": 3.2, "CCSD(T)": 3.03}, {"member": "e⁻ + WS → W⁻ + S", "note": "The methods disagree on the spin of WS: the quintet is lower in PBE0-D3(BJ) and r²SCAN-D4, by up to 0.31 eV. The relaxed WS is taken as the triplet in every method. The methods disagree on the spin of WS: the singlet is lower in r²SCAN-D4, by up to 0.03 eV. The relaxed WS is taken as the triplet in every method. Its own record has more doubts.", "ωB97M-V": 4.04, "PBE0-D3(BJ)": 3.97, "r²SCAN-D4": 4.04, "B2GP-PLYP-D3(BJ)": 4.35, "CCSD(T)": 4.05}, {"member": "e⁻ + FeS → Fe⁻ + S", "ωB97M-V": 2.91, "PBE0-D3(BJ)": 3.15, "r²SCAN-D4": 3.44, "B2GP-PLYP-D3(BJ)": 2.78, "CCSD(T)": 3.13}, {"member": "e⁻ + RuS → Ru⁻ + S", "note": "One determinant may give only part of the spin–orbit lowering of the free Ru⁻, so thresholds that produce it may be too high.", "ωB97M-V": 2.98, "PBE0-D3(BJ)": 3.23, "r²SCAN-D4": 3.53, "B2GP-PLYP-D3(BJ)": 3.22, "CCSD(T)": 2.96}, {"member": "e⁻ + OsS → Os⁻ + S", "note": "The spin–orbit shift, which is only rough for a transition metal's ions, is 0.26 eV for this value.", "ωB97M-V": 3.12, "PBE0-D3(BJ)": 3.15, "r²SCAN-D4": 3.14, "B2GP-PLYP-D3(BJ)": 3.22, "CCSD(T)": 2.98}, {"member": "e⁻ + CoS → Co⁻ + S", "ωB97M-V": 2.64, "PBE0-D3(BJ)": 2.72, "r²SCAN-D4": 3.04, "B2GP-PLYP-D3(BJ)": 2.22, "CCSD(T)": 2.76}, {"member": "e⁻ + RhS → Rh⁻ + S", "note": "One determinant may give only part of the spin–orbit lowering of the free Rh⁻, so thresholds that produce it may be too high.", "ωB97M-V": 2.56, "PBE0-D3(BJ)": 2.64, "r²SCAN-D4": 2.8, "B2GP-PLYP-D3(BJ)": 2.75, "CCSD(T)": 2.41}, {"member": "e⁻ + IrS → Ir⁻ + S", "ωB97M-V": 2.66, "PBE0-D3(BJ)": 2.8, "r²SCAN-D4": 3.03, "B2GP-PLYP-D3(BJ)": 2.84, "CCSD(T)": 2.56}, {"member": "e⁻ + NiS → Ni⁻ + S", "ωB97M-V": 2.27, "PBE0-D3(BJ)": 2.34, "r²SCAN-D4": 2.93, "B2GP-PLYP-D3(BJ)": 2.12, "CCSD(T)": 2.29}, {"member": "e⁻ + PdS → Pd⁻ + S", "ωB97M-V": 2.11, "PBE0-D3(BJ)": 2.18, "r²SCAN-D4": 2.55, "B2GP-PLYP-D3(BJ)": 2.27, "CCSD(T)": 2.13}, {"member": "e⁻ + PtS → Pt⁻ + S", "note": "The spin–orbit shift, which is only rough for a transition metal's ions, is 0.26 eV for this value.", "ωB97M-V": 1.96, "PBE0-D3(BJ)": 2.12, "r²SCAN-D4": 2.42, "B2GP-PLYP-D3(BJ)": 2.15, "CCSD(T)": 1.87}, {"member": "e⁻ + CuS → Cu⁻ + S", "ωB97M-V": 1.87, "PBE0-D3(BJ)": 1.79, "r²SCAN-D4": 1.94, "B2GP-PLYP-D3(BJ)": 1.75, "CCSD(T)": 1.64}, {"member": "e⁻ + AgS → Ag⁻ + S", "note": "ωB97M-V is 0.38 eV from CCSD(T) for this value, so the main value is unsure.", "ωB97M-V": 1.33, "PBE0-D3(BJ)": 1.18, "r²SCAN-D4": 1.22, "B2GP-PLYP-D3(BJ)": 1.07, "CCSD(T)": 0.94}, {"member": "e⁻ + AuS → Au⁻ + S", "note": "ωB97M-V is 0.41 eV from CCSD(T) for this value, so the main value is unsure. The spin–orbit shift, which is only rough for a transition metal's ions, is 0.11 eV for this value.", "ωB97M-V": 0.78, "PBE0-D3(BJ)": 0.7, "r²SCAN-D4": 0.77, "B2GP-PLYP-D3(BJ)": 0.51, "CCSD(T)": 0.38}, {"member": "e⁻ + BS → B⁻ + S", "ωB97M-V": 5.41, "PBE0-D3(BJ)": 5.45, "r²SCAN-D4": 5.54, "B2GP-PLYP-D3(BJ)": 5.5, "CCSD(T)": 5.38}, {"member": "e⁻ + AlS → Al⁻ + S", "ωB97M-V": 3.84, "PBE0-D3(BJ)": 3.69, "r²SCAN-D4": 3.82, "B2GP-PLYP-D3(BJ)": 3.83, "CCSD(T)": 3.67}, {"member": "e⁻ + GaS → Ga⁻ + S", "note": "One determinant may give only part of the spin–orbit lowering of the free Ga⁻, so thresholds that produce it may be too high.", "ωB97M-V": 3.33, "PBE0-D3(BJ)": 3.28, "r²SCAN-D4": 3.35, "B2GP-PLYP-D3(BJ)": 3.39, "CCSD(T)": 3.26}, {"member": "e⁻ + InS → In⁻ + S", "note": "One determinant may give only part of the spin–orbit lowering of the free In⁻, so thresholds that produce it may be too high.", "ωB97M-V": 2.77, "PBE0-D3(BJ)": 2.71, "r²SCAN-D4": 2.77, "B2GP-PLYP-D3(BJ)": 2.81, "CCSD(T)": 2.69}, {"member": "e⁻ + CS → C⁻ + S", "ωB97M-V": 6.02, "PBE0-D3(BJ)": 5.8, "r²SCAN-D4": 5.74, "B2GP-PLYP-D3(BJ)": 5.99, "CCSD(T)": 6.0}, {"member": "e⁻ + SiS → Si⁻ + S", "ωB97M-V": 5.11, "PBE0-D3(BJ)": 4.72, "r²SCAN-D4": 4.72, "B2GP-PLYP-D3(BJ)": 4.93, "CCSD(T)": 4.8}, {"member": "e⁻ + GeS → Ge⁻ + S", "ωB97M-V": 4.41, "PBE0-D3(BJ)": 4.25, "r²SCAN-D4": 4.26, "B2GP-PLYP-D3(BJ)": 4.45, "CCSD(T)": 4.31}, {"member": "e⁻ + SnS → Sn⁻ + S", "ωB97M-V": 3.67, "PBE0-D3(BJ)": 3.56, "r²SCAN-D4": 3.56, "B2GP-PLYP-D3(BJ)": 3.75, "CCSD(T)": 3.58}, {"member": "e⁻ + PbS → Pb⁻ + S", "ωB97M-V": 3.31, "PBE0-D3(BJ)": 3.25, "r²SCAN-D4": 3.21, "B2GP-PLYP-D3(BJ)": 3.44, "CCSD(T)": 3.27}, {"member": "e⁻ + PS → P⁻ + S", "ωB97M-V": 3.83, "PBE0-D3(BJ)": 3.73, "r²SCAN-D4": 3.78, "B2GP-PLYP-D3(BJ)": 3.72, "CCSD(T)": 3.65}, {"member": "e⁻ + AsS → As⁻ + S", "ωB97M-V": 3.18, "PBE0-D3(BJ)": 3.21, "r²SCAN-D4": 3.26, "B2GP-PLYP-D3(BJ)": 3.21, "CCSD(T)": 3.11}, {"member": "e⁻ + SbS → Sb⁻ + S", "ωB97M-V": 2.54, "PBE0-D3(BJ)": 2.6, "r²SCAN-D4": 2.64, "B2GP-PLYP-D3(BJ)": 2.62, "CCSD(T)": 2.49}, {"member": "e⁻ + BiS → Bi⁻ + S", "ωB97M-V": 2.15, "PBE0-D3(BJ)": 2.25, "r²SCAN-D4": 2.27, "B2GP-PLYP-D3(BJ)": 2.22, "CCSD(T)": 2.13}, {"member": "e⁻ + SeS → Se⁻ + S", "ωB97M-V": 1.77, "PBE0-D3(BJ)": 1.98, "r²SCAN-D4": 2.09, "B2GP-PLYP-D3(BJ)": 1.84, "CCSD(T)": 1.72}, {"member": "e⁻ + TeS → Te⁻ + S", "ωB97M-V": 1.26, "PBE0-D3(BJ)": 1.49, "r²SCAN-D4": 1.59, "B2GP-PLYP-D3(BJ)": 1.39, "CCSD(T)": 1.26}], "agreement": {"margin": 0.05, "all methods": {"on_each_member's_sign": {"agree": 36, "disagree": 0}, "on_each_pair's_order": {"agree": 567, "disagree": 42, "too_close_to_tell": 21}}, "PBE0-D3(BJ) against ωB97M-V": {"on_each_member's_sign": {"agree": 36, "disagree": 0}, "on_each_pair's_order": {"agree": 596, "disagree": 12, "too_close_to_tell": 22}, "mean_difference": 0.0339, "mean_absolute_difference_as_percent_of_the_mean_size": 4.2, "mean_absolute_difference_in_changes_between_members_as_percent_of_their_mean_size": 12.5}, "r²SCAN-D4 against ωB97M-V": {"on_each_member's_sign": {"agree": 36, "disagree": 0}, "on_each_pair's_order": {"agree": 584, "disagree": 26, "too_close_to_tell": 20}, "mean_difference": 0.162, "mean_absolute_difference_as_percent_of_the_mean_size": 7.3, "mean_absolute_difference_in_changes_between_members_as_percent_of_their_mean_size": 20.6}, "B2GP-PLYP-D3(BJ) against ωB97M-V": {"on_each_member's_sign": {"agree": 36, "disagree": 0}, "on_each_pair's_order": {"agree": 593, "disagree": 10, "too_close_to_tell": 27}, "mean_difference": 0.0647, "mean_absolute_difference_as_percent_of_the_mean_size": 4.9, "mean_absolute_difference_in_changes_between_members_as_percent_of_their_mean_size": 13.8}, "CCSD(T) against ωB97M-V": {"on_each_member's_sign": {"agree": 36, "disagree": 0}, "on_each_pair's_order": {"agree": 603, "disagree": 9, "too_close_to_tell": 18}, "mean_difference": -0.0431, "mean_absolute_difference_as_percent_of_the_mean_size": 3.6, "mean_absolute_difference_in_changes_between_members_as_percent_of_their_mean_size": 11.4}}}]}